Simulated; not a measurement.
{"formula": "Nd2Te3", "space_group": "Pnma", "property": "orbital make-up of the electronic states", "method": {"name": "r²SCAN+rVV10, with Löwdin's projections of the states", "program": "our DFT code", "known_error": "In our tests on 61 crystals, our DFT code and VASP agreed within 0.05 eV on a centre and 1 point on a share nine times in ten, but another choice of orbitals often changes a share by 10 to 60% of itself, and typically moves a centre by 0.1 eV, or by 0.3 for an early metal's d and 0.7 for a metal's p."}, "notes": ["Our DFT code projects the states on free atoms' orbitals, made orthogonal by Löwdin's method, and our own script averages over energy, so counts and shares are approximate.", "A shell's centre is the mean energy of the middle 80% of its filled states, over all its element's atoms, and its marks are the means around their 10% and 90% points. Its count includes its share of the bonds, so a formally empty shell has one too.", "Energies are from the valence-band top, and states are counted down to −17 eV. A shell may have gaps between its marks, so its centre is a mean and needn't be a level. Weight in a distant band can pull a mark far out, and the centre too.", "The shares of the highest filled and the lowest empty state are means over any states that are degenerate with them. Those within 0.3 eV can differ, since a flatter band nearby can outweigh that state.", "The rest of the states lies in shells that aren't named, such as most elements' outer s, or in no orbital, as between the atoms. Most metals' empty p shells aren't projected on, so their neighbours' counts and shares take in part of that weight.", "The d shell of Nd is wide enough to take in part of the neighbours' states, so its weight in the filled states can be too high.", "These states are calculated without spin–orbit coupling, which would split Te 5p, and could mix or swap the make-up of the band edges.", "The remaining notes are on the crystal's structure and ground state.", "Nd is calculated as trivalent, with its 4f electrons held in the core, so their moment and levels are left out. Its PAW file is pslibrary's, regenerated with an added f projector that was set by agreement with VASP.", "The ground state leaves out spin–orbit coupling, which may narrow or close its gap.", "Without spin–orbit coupling, a narrow gap in r²SCAN+rVV10 of a compound of Sb, Te, Hg or Tl can be too wide as well as too narrow."], "caution": "The crystal's structure or ground state is in some doubt; see the notes after the results.", "structure": {"cell": {"a": 12.294, "b": 4.411, "c": 11.982}, "sites": [["Nd", "4c", 0.0166, 0.25, 0.1874], ["Nd", "4c", 0.1961, 0.25, 0.4985], ["Te", "4c", 0.1193, 0.25, 0.9428], ["Te", "4c", 0.2748, 0.25, 0.1982], ["Te", "4c", 0.4569, 0.25, 0.8764]], "relaxed_in": "r²SCAN+rVV10", "starting_structure": "a measured one from the Crystallography Open Database"}, "values": {"filled_shells": {"Nd 5d": {"electrons_per_atom": 2.0, "centre_eV": null, "lower_mark_eV": null, "upper_mark_eV": -1.0}, "Te 5s": {"electrons_per_atom": 1.7, "centre_eV": -10.74, "lower_mark_eV": -11.3, "upper_mark_eV": -9.9}, "Te 5p": {"electrons_per_atom": 4.5, "centre_eV": -2.34, "lower_mark_eV": -3.9, "upper_mark_eV": -0.9}}, "shares_within_0.3_eV_of_the_valence_band_top_percent": {"Te 5p": 83, "Nd 5d": 14, "Te 5s": 1, "the rest": 3}, "shares_within_0.3_eV_of_the_conduction_band_bottom_percent": {"Nd 5d": 82, "Te 5p": 12, "Te 5s": 1, "the rest": 5}, "shares_of_the_highest_filled_state_percent": {"Te 5p": 83, "Nd 5d": 13, "Te 5s": 1, "the rest": 3}, "shares_of_the_lowest_empty_state_percent": {"Nd 5d": 85, "Te 5p": 8, "Te 5s": 1, "the rest": 5}}, "ground_state": {"method": "r²SCAN+rVV10", "program": "our DFT code", "energy_above_hull_meV_per_atom": 0, "magnetic_order_without_4f_moments": "none"}, "notes_on_the_results": {"notes": ["Part of Nd 5d lies far down, among the s bands, which pull its lower mark down to −8.5 eV, and can pull its centre too, which comes out at −2.78 eV, so neither is given as a value.", "The remaining notes are on the crystal's structure and ground state.", "Learned potentials relaxed some other structures of this formula and put them higher, and DFT didn't calculate them, so one may still be lower.", "A further run in VASP shows that spin–orbit coupling may open, close or invert a gap in the ground state."]}, "run_times": {"this_property": ["Our DFT code, r²SCAN+rVV10 single point with density of states (20 atoms, 63 k-points, 325-point k-mesh for the density of states): 71 s on 16 vCPUs (AMD EPYC)."]}}